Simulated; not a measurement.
{"formula": "Pd8InSn2", "space_group": "C2/m", "property": "plasma frequency and Fermi velocity", "method": {"name": "r²SCAN", "program": "The DFT code and BoltzTraP2 26.3.1", "known_error": "In our tests on 28 metals, its plasma frequencies missed the measured ones by 13% in the median and were mostly too high, most of all in the magnets Fe and FeSn, at 1.7 and 2.6 times the measured."}, "notes": ["BoltzTraP2 interpolated the bands from 2691 irreducible k-points. The sums over the Fermi surface are at 300 K, without spin–orbit coupling. The plasma frequency is Drude's, unscreened. All electrons are taken to have one mean free path λ, which isn't calculated. Correlations that make electrons heavier are left out."], "values": {"plasma_frequency_eV": 5.43, "rms_fermi_velocity_1e5_m_per_s": 6.6, "resistivity_times_mean_free_path_1e-16_ohm_m2": 11.7, "lowest_plasma_frequency_eV": 5.31, "highest_plasma_frequency_eV": 5.63, "resistivity_times_mean_free_path_along_best_axis_1e-16_ohm_m2": 11.1, "resistivity_times_mean_free_path_along_worst_axis_1e-16_ohm_m2": 12.5}, "structure": {"cell": {"a": 14.47, "b": 4.11, "c": 6.396, "beta": 108.43}, "sites": [["Pd", "4i", 0.0925, 0, 0.4608], ["Pd", "4i", 0.1746, 0, 0.9227], ["Pd", "4i", 0.3461, 0, 0.7799], ["Pd", "4i", 0.4648, 0, 0.2642], ["In", "2a", 0, 0, 0], ["Sn", "4i", 0.2911, 0, 0.3336]], "relaxed_in": "r²SCAN", "starting_structure": "a calculated one from the Alexandria database"}, "ground_state": {"method": "r²SCAN", "program": "dft", "energy_above_hull_meV_per_atom": 54, "magnetic_order": "none"}, "notes_on_the_results": {"notes": ["The plasma frequency is 5.63 eV at 4° from the normal to the ab plane, 5.36 along b and 5.31 at 4° from a, with a root mean square of 5.43. On their own k-mesh, these sums have 0.42 states per eV and atom at the Fermi level.", "The resistivity times λ is 11.1 × 10⁻¹⁶ Ω m² along b, 11.4 at 3° from the normal to the ab plane and 12.5 at 3° from a, with a harmonic mean of 11.7.", "The remaining notes are on the crystal's structure and ground state.", "Another structure of this formula, one from Alexandria in space group Immm, lies 28 meV per atom below the crystal."]}, "run_times": {"this_property": ["r²SCAN single point with band energies, 9 runs (11 atoms, 240 k-points): from 9 s (bands at 352 k-points) to 64 s (bands at 914 k-points) on 16 vCPUs, summing to 4.4 min.", "BoltzTraP2, band interpolation and Boltzmann transport, 4 runs (11 atoms, 5 bands): from 11 s (121 irreducible k-points) to 62 s (2,691 irreducible k-points) on 4 vCPUs (Intel Xeon), summing to 1.7 min.", "Together these used 78 vCPU-minutes."]}}